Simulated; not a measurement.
{"formula": "Al8SbAs7", "space_group": "F-43m", "property": "a dopant's or impurity's charge states, levels and formation energy", "of": {"defect": "Nb on Al's site", "site": ["Al", "16e", 0.6246, 0.6246, 0.6246]}, "series": ["Guests on Al's site in Al8SbAs7 (F-43m)", "Nb on Al's site in different crystals"], "results": {"r²SCAN": {"method": {"name": "r²SCAN supercell at one k-point, searched from several starting structures in PBEsol, corrected for its size, and set against HSE06's band edges, with the energies of the states that are stable or nearly so from a larger supercell of 128 atoms at four k-points", "program": "VASP 6.6.1 for the supercells and the alignment of the band edges, and our DFT code for the host's permittivities, gap in HSE06 and competing phases, with our own scripts for the search, the relaxations and the size correction", "known_error": "As it's run here, against 33 measured levels of 4d and 5d metals on a site (21 in Si or Ge), this method was 0.18 eV off on average, or 14% of the gap (35% at worst), and mostly too high, where guessing mid-gap is 26% off. Any that it didn't find in the gap (5) count as at its edge. That passed our mark. The tests of the method as it's run here weren't blind: the calculation, and our rules for which values count, were refined after results on those cases had been seen, though nothing was fitted to them. Formation energies were checked only for 8 interstitial 3d metals in Si, and were 0.43 eV (16%) from measured ones on average, and mostly too low.", "formation_energies": "They are VASP's, all shifted by under 0.01 eV, which is our DFT code's difference from it on single points at a charge of 0, each with its own elements. That is because VASP's PAW files here are lighter."}, "values": {"host_band_gap_in_HSE06_eV": 1.65, "stable_charges": [2, 1, 0], "transition_levels": [{"charges": "+2/+1", "above_valence_band_eV": 0.04, "below_conduction_band_eV": 1.61}, {"charges": "+1/0", "above_valence_band_eV": 0.48, "below_conduction_band_eV": 1.17}], "formation_energy_with_fermi_level_at_valence_band_top_eV": {"+2": 1.81, "+1": 1.85, "0": 2.33, "-1": 4.27, "-2": 6.59}, "formation_energy_with_fermi_level_in_mid_gap_eV": 2.33, "growth_for_these_energies": {"favours_the_defect": "most", "chemical_potentials_from_elements_at_0_K_eV": {"Nb": -0.73, "Al": -0.4}, "in_equilibrium_with": ["the phases into which the crystal would decompose, in its place", "solid AlAs from the Materials Project", "solid NbAs from the Materials Project"]}, "unpaired_electrons": {"+2": 0, "+1": 1, "0": 2}, "capture_of_a_carrier": {"check_of_the_relaxation_energy": {"method": "r²SCAN in VASP, on its own structures, corrected for each cell's size", "in_the_first_supercell_at_one_k_point_eV": 0.13, "in_128_atoms_with_four_k_points_eV": 0.14}, "charge_before": 1, "captures": "electron", "zero_phonon_line_eV": 1.17, "relaxation_energy_eV": 0.13, "mean_phonon_energy_meV": 38, "huang_rhys_factor": 3.4, "classical_barrier_to_nonradiative_capture_eV": 2.08, "emission_peak_if_radiative_eV": 1.04, "emission_width_at_300_K_eV": 0.21}}, "bader_charges": {"method": "Bader's partition of r²SCAN's density in our DFT code, on VASP's structures and spins, in units of e. They are usually much smaller than formal charges.", "by_the_cell's_charge": {"+2": {"guest": 1.49, "atom_that_it_replaces": 2.09, "nearest_neighbours": [{"element": "As", "count": 4, "mean_charge": -1.65, "in_the_perfect_crystal": -2.09}]}, "+1": {"guest": 1.39, "atom_that_it_replaces": 2.09, "nearest_neighbours": [{"element": "As", "count": 4, "mean_charge": -1.77, "in_the_perfect_crystal": -2.09}]}, "0": {"guest": 1.25, "atom_that_it_replaces": 2.09, "nearest_neighbours": [{"element": "As", "count": 4, "mean_charge": -1.87, "in_the_perfect_crystal": -2.09}]}}}, "second_code": {"method": "Our DFT code repeated the stable states in r²SCAN as single points on VASP's structures and spins, with its own PAW files and its own energies of the elements. It then searched each for a lower electronic state, with the spin free and the atoms held. The structures, the band edges, any change in a larger supercell and any hydrogen-like estimate are taken from the first calculation, so those aren't checked.", "levels_above_valence_band": {"(+2/+1)": {"VASP_eV": 0.04, "dft_eV": 0.05, "difference_as_percent_of_the_gap": 0.5}, "(+1/0)": {"VASP_eV": 0.48, "dft_eV": 0.48, "difference_as_percent_of_the_gap": 0.0}}, "formation_energy_from_the_elements_in_mid_gap": {"VASP_eV": 2.0, "dft_eV": 2.0, "difference_as_percent": 0.1}, "search_by_charge": {"+2": "It found no state more than 0.05 eV lower.", "+1": "It found no state more than 0.05 eV lower.", "0": "It found no state more than 0.05 eV lower."}}, "g0w0": {"method": "Our DFT code ran G₀W₀ from r²SCAN, without spin–orbit coupling, on the host's own cell, with a k-mesh of 2×2×2, and on the defect's closed shells, with the supercell's 64 sites and one k-point. A closed shell's quasiparticle gives the level with the atoms held, and our own code corrects that for the cell's size, taking its charge as a point. VASP's energy of the relaxation that follows is added where an electron leaves, and subtracted where one arrives. A level that takes several electrons at once is the mean of its steps. These levels weren't converged in the cell's size or checked against measurements, and a d or f level can depend strongly on the functional from which G₀W₀ starts.", "host's_gap_eV": 1.96, "levels": {"(+2/+1)": {"r²SCAN's_level_as_percent_of_HSE06's_gap": 3, "G₀W₀'s_level_above_its_valence_band_eV": 0.21, "as_percent_of_its_gap": 11, "steps": [{"from_charge": 2, "to_charge": 1, "G₀W₀'s_level_with_the_atoms_held_eV": 0.38, "r²SCAN's_relaxation_energy_eV": 0.14, "change_in_a_larger_supercell_eV": -0.03}]}}}}, "HSE06": {"method": {"name": "HSE06 supercell at one k-point, with the atoms relaxed from where r²SCAN left them after a search in PBEsol, and corrected for its size, with r²SCAN's changes of energy in a larger supercell of 128 atoms at four k-points", "program": "Our DFT code, after the semilocal runs in VASP 6.6.1, with our own scripts for the search, the relaxations and the size correction", "known_error": "As it's run here, against 33 measured levels of 4d and 5d metals on a site (21 in Si or Ge), this method was 0.12 eV off on average, or 10% of the gap (32% at worst), and mostly too high, where guessing mid-gap is 26% off. Any that it didn't find in the gap (6) count as at its edge. That passed our mark. The tests of the method as it's run here weren't blind: the calculation, and our rules for which values count, were refined after results on those cases had been seen, though nothing was fitted to them."}, "values": {"host_band_gap_eV": 1.66, "stable_charges": [1, 0], "transition_levels": [{"charges": "+1/0", "above_valence_band_eV": 0.36, "below_conduction_band_eV": 1.3}], "capture_of_a_carrier": {"check_of_the_relaxation_energy": {"method": "r²SCAN in VASP, on its own structures, corrected for each cell's size", "in_the_first_supercell_at_one_k_point_eV": 0.13, "in_128_atoms_with_four_k_points_eV": 0.14}, "charge_before": 1, "captures": "electron", "zero_phonon_line_eV": 1.3, "relaxation_energy_eV": 0.14, "mean_phonon_energy_meV": 37, "huang_rhys_factor": 3.8, "classical_barrier_to_nonradiative_capture_eV": 2.42, "emission_peak_if_radiative_eV": 1.16, "emission_width_at_300_K_eV": 0.22}}}, "DD-RSH-CAM": {"method": {"name": "DD-RSH-CAM supercell at one k-point, with the atoms relaxed from where r²SCAN left them after a search in PBEsol, and corrected for its size, with r²SCAN's changes of energy in a larger supercell of 128 atoms at four k-points", "program": "Our DFT code, after the semilocal runs in VASP 6.6.1, with our own scripts for the search, the relaxations and the size correction", "known_error": "As it's run here, against 31 measured levels of 4d and 5d metals on a site (21 in Si or Ge), this method was 0.17 eV off on average, or 13% of the gap (32% at worst), and mostly too high, where guessing mid-gap is 25% off. Any that it didn't find in the gap (6) count as at its edge. That passed our mark. It gave no value for 2 more. The tests of the method as it's run here weren't blind: the calculation, and our rules for which values count, were refined after results on those cases had been seen, though nothing was fitted to them."}, "values": {"host_band_gap_eV": 1.78, "stable_charges": [1, 0], "transition_levels": [{"charges": "+1/0", "above_valence_band_eV": 0.35, "below_conduction_band_eV": 1.44}], "capture_of_a_carrier": {"check_of_the_relaxation_energy": {"method": "r²SCAN in VASP, on its own structures, corrected for each cell's size", "in_the_first_supercell_at_one_k_point_eV": 0.13, "in_128_atoms_with_four_k_points_eV": 0.14}, "charge_before": 1, "captures": "electron", "zero_phonon_line_eV": 1.44, "relaxation_energy_eV": 0.14, "mean_phonon_energy_meV": 37, "huang_rhys_factor": 3.9, "classical_barrier_to_nonradiative_capture_eV": 2.92, "emission_peak_if_radiative_eV": 1.29, "emission_width_at_300_K_eV": 0.22}}}}, "agreement": "The functionals r²SCAN, HSE06 and DD-RSH-CAM agree that this defect can turn positive (a donor level), but not on its charges: in r²SCAN it is stable at a charge of +2, +1 and 0; in HSE06 and DD-RSH-CAM at +1 and 0. A level counts here however deep it is, and needn't dope the crystal. The one level that can be compared is (+1/0): r²SCAN, HSE06 and DD-RSH-CAM put it 29%, 22% and 20% of the way up their gaps, and differ by 9% of the gap. These results aren't independent: the hybrids start from r²SCAN's structures and spins, or from each other's, and try no other charge, and r²SCAN takes HSE06's band edges.", "formation_energy_from_the_elements_in_mid_gap": {"about": "The guest comes from its element at 0 K, and any atom that it replaces returns to its own, so no compound limits their chemical potentials. The Fermi level is in the middle of HSE06's gap, and each method has its own lowest charge there. The elements have r²SCAN's structures and magnetic orders in each method, but for weak moments and moves worth under 0.05 eV, and any change that r²SCAN found in a larger supercell is added in each. Unless it's noted otherwise, the r²SCAN and rev-vdW-DF2 values are VASP's, shifted by our DFT code's difference from it on single points in r²SCAN. The HSE06 value comes from the same code and supercells as its levels, with no dispersion forces. The rev-vdW-DF2 value comes from single points in VASP on r²SCAN's structures and spins, at each charge within 0.5 eV of the lowest in r²SCAN. HSE06's and rev-vdW-DF2's formation energies haven't been checked against measurements. HSE06's value rests on elemental Nb, and a hybrid is poorly suited to a metal with partly filled d bands.", "r²SCAN": {"program": "VASP, shifted towards our DFT code", "charge": 0, "energy_eV": 2.0}, "HSE06": {"program": "our DFT code", "charge": 0, "energy_eV": 1.99, "by_charge_with_fermi_level_at_valence_band_top_eV": {"+1": 1.63, "0": 1.99}}, "rev-vdW-DF2": {"program": "VASP, shifted towards our DFT code", "charge": 0, "energy_eV": 2.52}, "agreement": {"on_the_sign": "they agree", "spread_eV": 0.53, "spread_as_percent_of_the_mean_size": 24}}, "explaining_quantities": {"about": "These are for the first supercell, and the charges that came out stable, except those whose energy is only an estimate. Each functional relaxes from the last one's structure, and stops once it's predicted to gain under 8 meV more (16 in r²SCAN, after its first step), so distances may be a few hundredths of an Å off its own minimum, or still the last one's. One k-point can split bonds that should be equal, by as much as 6% for a soft centre in a narrow gap, and so a splitting of that size doesn't show a real distortion. A guest's move off its site may be false too. Orbitals are Kohn–Sham ones at the supercell's one k-point, which misses the band edges, and count from that functional's own valence-band top with no correction for the cell's charge, so they aren't transition levels. The nearest atoms needn't all be bonded.", "host_band_edges_on_r²SCAN's_structure_with_the_mean_potentials_aligned": {"r²SCAN": {"valence_band_top_eV": 0.0, "conduction_band_bottom_eV": 1.37}, "HSE06": {"valence_band_top_eV": -0.25, "conduction_band_bottom_eV": 1.4}}, "host_static_permittivity_in_r²SCAN_principal_values": [10.5, 10.5, 10.5], "r²SCAN": {"moments_and_shares": "within VASP's atomic spheres", "nearest_atoms_of_the_replaced_atom_Å": {"As": [2.48, 2.48, 2.48, 2.49]}, "by_charge": {"+2": {"nearest_atoms_Å": {"As": [2.5, 2.52, 2.52, 2.52]}, "guest_off_its_site_Å": 0.07, "largest_move_of_a_host_atom_Å": 0.09, "the_cell's_moment_μB": 0, "highest_filled_orbital": {"eV": -0.25, "percent_on_the_guest": 2}, "lowest_empty_orbital": {"eV": 0.42, "percent_on_the_guest": 76}}, "+1": {"nearest_atoms_Å": {"As": [2.55, 2.55, 2.55, 2.56]}, "guest_off_its_site_Å": 0.05, "largest_move_of_a_host_atom_Å": 0.1, "the_cell's_moment_μB": 1, "moment_on_the_guest_μB": 0.78, "highest_filled_orbital": {"eV": 0.05, "percent_on_the_guest": 72}, "lowest_empty_orbital": {"eV": 0.5, "percent_on_the_guest": 77}}, "0": {"nearest_atoms_Å": {"As": [2.58, 2.58, 2.58, 2.6]}, "guest_off_its_site_Å": 0.02, "largest_move_of_a_host_atom_Å": 0.11, "the_cell's_moment_μB": 2, "moment_on_the_guest_μB": 1.39, "highest_filled_orbital": {"eV": 0.32, "percent_on_the_guest": 77}, "lowest_empty_orbital": {"eV": 1.6, "percent_on_the_guest": 58}}}}, "HSE06": {"moments_and_shares": "Hirshfeld's and Voronoi's, in our DFT code", "nearest_atoms_of_the_replaced_atom_Å": {"As": [2.48, 2.49, 2.49, 2.49]}, "by_charge": {"+1": {"nearest_atoms_Å": {"As": [2.54, 2.54, 2.54, 2.54]}, "guest_off_its_site_Å": 0.05, "largest_move_of_a_host_atom_Å": 0.08, "the_cell's_moment_μB": 1, "moment_on_the_guest_μB": 0.87, "highest_filled_orbital": {"eV": -0.18, "percent_on_the_guest": 29}, "lowest_empty_orbital": {"eV": 0.99, "percent_on_the_guest": 58}}, "0": {"nearest_atoms_Å": {"As": [2.57, 2.57, 2.57, 2.58]}, "guest_off_its_site_Å": 0.02, "largest_move_of_a_host_atom_Å": 0.1, "the_cell's_moment_μB": 2, "moment_on_the_guest_μB": 1.62, "highest_filled_orbital": {"eV": 0.11, "percent_on_the_guest": 51}, "lowest_empty_orbital": {"eV": 1.95, "percent_on_the_guest": 24}}}}, "DD-RSH-CAM": {"moments_and_shares": "Hirshfeld's and Voronoi's, in our DFT code", "nearest_atoms_of_the_replaced_atom_Å": {"As": [2.48, 2.49, 2.49, 2.49]}, "by_charge": {"+1": {"nearest_atoms_Å": {"As": [2.53, 2.54, 2.54, 2.54]}, "guest_off_its_site_Å": 0.05, "largest_move_of_a_host_atom_Å": 0.08, "the_cell's_moment_μB": 1, "moment_on_the_guest_μB": 0.9, "highest_filled_orbital": {"eV": -0.24, "percent_on_the_guest": 4}, "lowest_empty_orbital": {"eV": 1.14, "percent_on_the_guest": 56}}, "0": {"nearest_atoms_Å": {"As": [2.57, 2.57, 2.57, 2.58]}, "guest_off_its_site_Å": 0.03, "largest_move_of_a_host_atom_Å": 0.1, "the_cell's_moment_μB": 2, "moment_on_the_guest_μB": 1.64, "highest_filled_orbital": {"eV": -0.07, "percent_on_the_guest": 40}, "lowest_empty_orbital": {"eV": 2.09, "percent_on_the_guest": 21}}}}}, "structure": {"host": {"relaxed_in": "r²SCAN", "relaxed_by": "our DFT code", "cell": {"a": 11.485}, "sites": [["Al", "16e", 0.13, 0.13, 0.13], ["Al", "16e", 0.6246, 0.6246, 0.6246], ["Sb", "4a", 0, 0, 0], ["As", "4b", 0.5, 0.5, 0.5], ["As", "24g", 0.5005, 0.25, 0.25]], "starting_structure": "an ordered model of a disordered alloy, made by putting other elements into a structure from the Materials Project or the Crystallography Open Database and relaxing it with the learned potential PET-OMat"}, "defect_in_r²SCAN": {"supercell_vectors_Å": [[0.0, 11.485, 0.0], [-11.485, 0.0, 0.0], [0.0, 0.0, 11.485]], "the_16_nearest_atoms_from_the_guest_by_charge_Å": {"+2": [["As", 1.45, 1.45, -1.41], ["As", -1.42, -1.42, -1.52], ["As", -1.4, 1.54, 1.43], ["As", 1.54, -1.4, 1.43], ["Al", -2.87, -2.87, 0.0], ["Al", 0.08, -2.92, 2.82], ["Al", -2.92, 0.08, 2.82], ["Al", 0.09, -2.86, -2.95], ["Al", -2.86, 0.09, -2.95], ["Al", -2.93, 2.9, -0.02], ["Al", 2.9, -2.93, -0.02], ["Al", 0.1, 2.97, 2.89], ["Al", 2.97, 0.1, 2.89], ["Al", 0.06, 2.89, -3.0], ["Al", 2.89, 0.06, -3.0], ["Al", 2.96, 2.96, 0.03]], "+1": [["As", 1.47, 1.5, -1.44], ["As", -1.44, 1.55, 1.42], ["As", -1.46, -1.47, -1.49], ["As", 1.52, -1.46, 1.44], ["Al", -2.93, 0.07, 2.8], ["Al", 0.07, -2.94, 2.82], ["Al", -2.89, -2.88, -0.02], ["Al", -2.86, 0.05, -2.92], ["Al", 0.04, -2.87, -2.93], ["Al", 2.93, 0.05, 2.88], ["Al", 2.88, -2.94, 0.0], ["Al", 0.05, 2.95, 2.88], ["Al", 2.85, 0.07, -2.98], ["Al", -2.95, 2.89, 0.0], ["Al", 0.06, 2.87, -2.99], ["Al", 2.93, 2.94, 0.0]], "0": [["As", -1.48, -1.48, -1.51], ["As", -1.49, 1.51, 1.48], ["As", 1.51, -1.49, 1.48], ["As", 1.5, 1.5, -1.5], ["Al", -2.88, -2.88, -0.02], ["Al", 0.06, -2.95, 2.82], ["Al", -2.95, 0.06, 2.82], ["Al", -2.88, 0.01, -2.91], ["Al", 0.01, -2.88, -2.91], ["Al", 2.91, 0.01, 2.88], ["Al", 0.01, 2.91, 2.88], ["Al", 2.85, -2.95, 0.03], ["Al", -2.95, 2.85, 0.03], ["Al", 2.91, 2.91, -0.03], ["Al", 0.07, 2.85, -2.97], ["Al", 2.85, 0.07, -2.97]]}}}, "notes": {"on all the methods": ["Charges from +2 to −2 were calculated, in a supercell of 64 atoms whose images lie 11.5 Å apart. There, at one mean-value k-point, away from Γ, VASP relaxed 73 defect structures with PBEsol, and then, with r²SCAN, the best at each charge that the defect held. A relaxation stops, often at its first step in the second functional, once it is predicted to gain under 4 meV more in the first or 8 meV in the second (16 after its first step), and that gain is counted. One that runs out of steps may have up to 50 meV left. The size correction (after Kumagai and Oba) uses a static permittivity of 10.5. Of the structures in PBEsol, 16 began from random distortions on the reported site, at charges of +2, +1, 0 and −1. Where PBEsol left other forms near the best there, the lowest few were relaxed in r²SCAN too. That stage found no clearly lower state that is counted. Each of two sites of Al had its own search through the charges. The numbers here are for the site Al2, on which the defect costs least in r²SCAN, to within 0.05 eV, at a charge of 0.", "The levels on the other site are only for information, and are from r²SCAN's energies in the first supercell, counted from HSE06's valence-band top. On Al1 it costs 0.13 eV more in mid-gap, and has (+2/+1) at 0.25 eV; (+1/0) at 0.73 eV.", "Only the nearest neighbours are listed, so longer bonds may be left out.", "An element's sites are numbered in the order in which the structure lists them.", "Every value leaves out spin–orbit coupling, which in r²SCAN narrows the host's gap by 0.13 eV (9%).", "The host was relaxed with its symmetry kept. On a coarser k-mesh that both codes took, VASP's gap with the supercell's PAW files differs from our DFT code's in HSE06 by +0.020 eV (+1.2%), and in DD-RSH-CAM by +0.085 eV (+4.8%). The conduction-band bottom is set by our DFT code's gap, so depths below it from VASP's cells would change by as much against VASP's own.", "DD-RSH-CAM's share of exact exchange comes from the electronic permittivity in r²SCAN, and wasn't made self-consistent. Fitted to the screening in the random-phase approximation on r²SCAN's bands, its inverse range is 1.18 Å⁻¹.", "The search can still miss a lower structure. In 91 settled defects of a random sample, twelve further random starting structures at each charge that they held lowered the least energy at some Fermi level by over 0.1 eV in 11, in r²SCAN's first supercell. The median of those falls was 0.4 eV (17% of the gap), and the largest 1.9 eV. Counting unstable charges too, 27 of 424 states fell by over 0.1 eV. This record's values include no such further random structures.", "To scale any error here, 0.1 eV is 6% of this crystal's gap in HSE06. The tests and other runs of ours that the methods' notes cite mostly used earlier builds of the programs."], "on r²SCAN": ["Aligned by the mean electrostatic potential, HSE06's valence-band top lies 0.25 eV below r²SCAN's, and its conduction-band bottom 0.03 eV above r²SCAN's, whose gap is 1.37 eV with the supercell's settings. Unless it is said below, a deep level stays put while those edges move, so its depth changes by that edge's shift.", "With r²SCAN, VASP also relaxed the states that are stable or nearly so in a larger supercell, of 128 atoms whose images lie 16.2 Å apart, and corrected them likewise. That changed their energies by +0.05 eV at +2, +0.02 eV at +1, +0.01 eV at 0 and +0.04 eV at −1. In that cell they and the perfect crystal were last relaxed with four k-points in place of one, which by itself changed their energies by up to 0.03 eV. But at −1 the run with four can't be used, as it didn't finish, moved the far atoms too or brought one of the defect's levels into a band. So the energy there is less sure, and takes that change from the nearest charge that has its own. The results include those changes, while the structures and the relaxation that follows a capture are the first cell's. Any other charge takes the change of the nearest one that was repeated. Counting from the valence-band top, the first cell alone gave (+2/+1) at 0.07 eV; (+1/0) at 0.49 eV.", "No negative state was found to be stable in the gap (though the crossing (0/−1) lies only 0.28 eV inside the conduction band).", "At a charge of +2, it has 4 As at 2.51 Å, where Al had 4 As at 2.48 Å. At a charge of +1, with one unpaired electron and 84% of the atoms' spin on one Nb, it has 4 As at 2.55 Å, where Al had 4 As at 2.48 Å. At a charge of 0, with two unpaired electrons and 87% of the atoms' spin on one Nb, it has 4 As at 2.59 Å, where Al had 4 As at 2.48 Å.", "These energies put the crystal 20 meV per atom above its competing phases of other formulas, which is within the functional's error, so it is taken as level with them, which narrows the chemical potentials' range or fixes them.", "At a charge of +1 the defect can capture an electron from the conduction-band bottom, which frees 1.17 eV. The atoms then move, by 1.2 amu^½ Å in mass-weighted distance, and give 0.13 eV to phonons, so the emission peaks at 1.04 eV. Of that relaxation, 0.03 eV is the correction for the cell's size, mostly for the ions' polarisation beyond it. The motion and its forces are only those within the cell. By the forces that set off that motion, the phonons' mean energy is 38 meV, and so the Huang–Rhys factor is 3.4. That makes the band 0.17 eV wide at half its height in the cold, and 0.21 eV at 300 K. The two states' parabolas cross 2.1 eV up, which is the classical barrier to capture without light. Any error in HSE06's gap passes into these energies. Stiff modes rule the phonons' mean energy, so the Huang–Rhys factor is a lower bound. This isn't the light of a transition within Nb's own d or f shells, which wasn't calculated. In our tests of an earlier version of this method in GaN, emission peaks were 0.15 to 0.9 eV too low, or 4 to 26% of its gap.", "Where Nb has a partly filled d or f shell, its levels are less sure, since r²SCAN misplaces such a shell. That near the valence-band top, and at so high a charge, (+2/+1) may not lie in the gap at all, given the error of the correction for the cell's size.", "At a charge of −2, where it isn't stable, the last carriers may be the band's own, which only so small a cell holds near the defect. The level (+2/+1) lies inside r²SCAN's own valence band, and would leave the gap if it moved with that edge to HSE06's.", "The chemical potentials rest on energies at 0 K in r²SCAN, by our DFT code, of the elements, the host and any competing phases, each relaxed within its symmetry and searched for lower magnetic states in small cells. Those phases were picked from lists of known and predicted crystals by earlier calculations and learned potentials' estimates, so one may have been missed. Unmeasured cells that seem to be only the host with a little of the guest weren't counted.", "The formation energy depends only on the difference between the two chemical potentials, and other pairs may give the same."], "on HSE06": ["Our DFT code then relaxed the perfect cell and five of the defect's structures in HSE06, on the same lattice. The perfect cell's atoms moved by up to 0.01 Å, which gained 0.00 eV, and the defect's structures were given the same moves beforehand. The valence-band top and the gap of 1.66 eV are HSE06's by our DFT code for the crystal's own cell, whose atoms were relaxed likewise, but on a k-mesh and with its symmetry kept. That widened the gap by 0.01 eV.", "At each structure's end our DFT code searched for a lower electronic state, with the net spin free. The atoms were held in that search, so it can miss a state that is lower only once they have moved. For the states that count it found none more than 0.03 eV lower.", "With r²SCAN, VASP also relaxed the states that are stable or nearly so in a larger supercell, of 128 atoms whose images lie 16.2 Å apart, and corrected them likewise. That changed their energies by +0.05 eV at +2, +0.02 eV at +1, +0.01 eV at 0 and +0.04 eV at −1. In that cell they and the perfect crystal were last relaxed with four k-points in place of one, which by itself changed their energies by up to 0.03 eV. But at −1 the run with four can't be used, as it didn't finish, moved the far atoms too or brought one of the defect's levels into a band. So the energy there is less sure, and takes that change from the nearest charge that has its own. HSE06 wasn't run in that cell, and its energies at those charges are given the same changes. Any other charge takes the change of the nearest one that was repeated.", "As the Fermi level rises through the gap, the defect's charge goes from +1 to 0. (+1/0) lies 0.36 eV above the valence-band top and 1.30 eV below the conduction-band bottom. No negative state was found to be stable in the gap (though the crossing (0/−1) lies only 0.21 eV inside the conduction band).", "Counting from the valence-band top, the study from r²SCAN's energies, in HSE06's gap of 1.65 eV on r²SCAN's structure, has (+2/+1) at 0.04 eV; (+1/0) at 0.48 eV.", "At a charge of +1, with one unpaired electron and 84% of the atoms' spin on one Nb, it has 4 As at 2.54 Å, where Al had 4 As at 2.49 Å. At a charge of 0, with two unpaired electrons and 81% of the atoms' spin on one Nb, it has 4 As at 2.57 Å, where Al had 4 As at 2.49 Å.", "The defect's own relaxation in HSE06 gained 0.02 eV at +2, 0.02 eV at +1, 0.02 eV at 0, 0.02 eV at −1 and 0.02 eV at −2.", "At a charge of +1 the defect can capture an electron from the conduction-band bottom, which frees 1.30 eV. The atoms then move, by 1.3 amu^½ Å in mass-weighted distance, and give 0.14 eV to phonons, so the emission peaks at 1.16 eV. Of that relaxation, 0.03 eV is the correction for the cell's size, mostly for the ions' polarisation beyond it. The motion and its forces are only those within the cell. By the forces that set off that motion, the phonons' mean energy is 37 meV, and so the Huang–Rhys factor is 3.8. That makes the band 0.17 eV wide at half its height in the cold, and 0.22 eV at 300 K. The two states' parabolas cross 2.4 eV up, which is the classical barrier to capture without light. Any error in HSE06's gap passes into these energies. Stiff modes rule the phonons' mean energy, so the Huang–Rhys factor is a lower bound. This isn't the light of a transition within Nb's own d or f shells, which wasn't calculated. This hybrid's light, as it's calculated here, wasn't checked against measurement.", "Where Nb has a partly filled d or f shell, its levels are less sure, since its starting structures and spins come from semilocal functionals, and a hybrid too can misplace such a shell."], "on DD-RSH-CAM": ["Our DFT code then relaxed the perfect cell and five of the defect's structures in DD-RSH-CAM, on the same lattice. The perfect cell's atoms moved by up to 0.01 Å, which gained 0.00 eV, and the defect's structures were given the same moves beforehand. The valence-band top and the gap of 1.78 eV are DD-RSH-CAM's by our DFT code for the crystal's own cell, whose atoms were relaxed likewise, but on a k-mesh and with its symmetry kept. That hardly changed the gap. DD-RSH-CAM's share of exact exchange falls from 100% at short range to 12% at long range, which is the inverse of the crystal's electronic permittivity, and is half way between at 0.4 Å.", "At each structure's end our DFT code searched for a lower electronic state, with the net spin free. The atoms were held in that search, so it can miss a state that is lower only once they have moved. For the states that count it found none more than 0.03 eV lower.", "With r²SCAN, VASP also relaxed the states that are stable or nearly so in a larger supercell, of 128 atoms whose images lie 16.2 Å apart, and corrected them likewise. That changed their energies by +0.05 eV at +2, +0.02 eV at +1, +0.01 eV at 0 and +0.04 eV at −1. In that cell they and the perfect crystal were last relaxed with four k-points in place of one, which by itself changed their energies by up to 0.03 eV. But at −1 the run with four can't be used, as it didn't finish, moved the far atoms too or brought one of the defect's levels into a band. So the energy there is less sure, and takes that change from the nearest charge that has its own. DD-RSH-CAM wasn't run in that cell, and its energies at those charges are given the same changes. Any other charge takes the change of the nearest one that was repeated.", "As the Fermi level rises through the gap, the defect's charge goes from +1 to 0. (+1/0) lies 0.35 eV above the valence-band top and 1.44 eV below the conduction-band bottom. No negative state was found to be stable in the gap (though the crossing (0/−1) lies only 0.14 eV inside the conduction band).", "Counting from the valence-band top, the study from r²SCAN's energies, in HSE06's gap of 1.7 eV, has (+2/+1) at 0.04 eV; (+1/0) at 0.48 eV. That puts (+2/+1) 1.61 eV and (+1/0) 1.17 eV below HSE06's conduction-band bottom.", "At a charge of +1, with one unpaired electron and 86% of the atoms' spin on one Nb, it has 4 As at 2.54 Å, where Al had 4 As at 2.48 Å. At a charge of 0, with two unpaired electrons and 82% of the atoms' spin on one Nb, it has 4 As at 2.57 Å, where Al had 4 As at 2.48 Å.", "The defect's own relaxation in DD-RSH-CAM gained 0.02 eV at +2, 0.02 eV at +1, 0.02 eV at 0, 0.02 eV at −1 and 0.02 eV at −2.", "At a charge of +1 the defect can capture an electron from the conduction-band bottom, which frees 1.44 eV. The atoms then move, by 1.3 amu^½ Å in mass-weighted distance, and give 0.14 eV to phonons, so the emission peaks at 1.29 eV. Of that relaxation, 0.03 eV is the correction for the cell's size, mostly for the ions' polarisation beyond it. The motion and its forces are only those within the cell. By the forces that set off that motion, the phonons' mean energy is 37 meV, and so the Huang–Rhys factor is 3.9. That makes the band 0.17 eV wide at half its height in the cold, and 0.22 eV at 300 K. The two states' parabolas cross 2.9 eV up, which is the classical barrier to capture without light. Any error in DD-RSH-CAM's gap passes into these energies. Stiff modes rule the phonons' mean energy, so the Huang–Rhys factor is a lower bound. This isn't the light of a transition within Nb's own d or f shells, which wasn't calculated. This hybrid's light, as it's calculated here, wasn't checked against measurement.", "Where Nb has a partly filled d or f shell, its levels are less sure, since its starting structures and spins come from semilocal functionals, and a hybrid too can misplace such a shell."]}, "run_times": ["HSE06 single point, with a search for lower states, in our DFT code, 2 runs (64 atoms): 121 to 253 s each on 8 vCPUs (AMD EPYC).", "HSE06 relaxation, with a search for lower states, in our DFT code, 6 runs (64 atoms): 130 to 859 s each on 8 vCPUs (AMD EPYC, Intel Xeon).", "HSE06 band edges of the host in our DFT code (16 atoms): 17 s on 16 vCPUs (AMD EPYC).", "HSE06 relaxation of the host's own cell in our DFT code (16 atoms): 30 s on 8 vCPUs (AMD EPYC).", "HSE06 band edges of the host in our DFT code (16 atoms): 30 s on 8 vCPUs (AMD EPYC).", "DD-RSH-CAM single point, with a search for lower states, in our DFT code, 2 runs (64 atoms): 166 to 435 s each on 8 vCPUs (AMD EPYC, Intel Xeon).", "DD-RSH-CAM relaxation, with a search for lower states, in our DFT code, 6 runs (64 atoms): 114 to 2,403 s each on 8 vCPUs (AMD EPYC, Intel Xeon).", "DD-RSH-CAM band edges of the host in our DFT code (16 atoms): 21 s on 16 vCPUs (AMD EPYC).", "DD-RSH-CAM relaxation of the host's own cell in our DFT code (16 atoms): 45 s on 8 vCPUs (AMD EPYC).", "HSE06 single point of a reference in our DFT code, 2 runs (1 atoms): 11 to 20 s each on 8 vCPUs (AMD EPYC).", "r²SCAN single point, with a search for lower states, in our DFT code, 4 runs (64 atoms): 53 to 184 s each on 8 vCPUs (AMD EPYC, Intel Xeon).", "r²SCAN single point of a reference in our DFT code, 2 runs (1 atoms): 2 to 4 s each on 8 vCPUs (AMD EPYC).", "G₀W₀ of the host in our DFT code (16 atoms): 87 s on 16 vCPUs (Intel Xeon).", "G₀W₀ of a doped supercell in our DFT code (64 atoms): 61 s on 16 vCPUs (AMD EPYC)."]}